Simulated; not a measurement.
{"formula": "GdSiO", "space_group": "R-3m", "property": "Mössbauer parameters", "of": {"nucleus": "155Gd"}, "method": {"name": "r²SCAN", "program": "dft", "known_error": "In our tests its isomer shifts missed 17 measured ones by 0.02 mm/s on average, of a range of 0.7."}, "notes": ["The parameters are for atoms at rest. Velocities are for the γ ray of 86.5 keV. The coupling is eQVzz, for the ground level's tabulated quadrupole moment Q of +1270 mb (Stone, IAEA, INDC(NDS)-0833, 2021).", "The isomer shift is against a source in SmPd₃, from the density at the nucleus by a straight line that is fitted to the measured shifts of 17 sites. Thirteen of those sites are in closely related silicides, and none is in an oxide. In our tests on three metals, Vzz was 0.4 to 1.6 times the measured one.", "Spin–orbit coupling is left out, which can move the gradients at and beside Gd. In our tests it moved some heavy elements' by next to nothing, and Bi's in Bi₂Se₃ by over half.", "The gradients are those of the magnetic state, whose order, uneven filling of the orbitals or slight distortion can give a site a gradient or an asymmetry that the structure's symmetry forbids.", "The remaining notes are on the crystal's structure and ground state.", "r²SCAN can choose the wrong magnetic order, or give one to a crystal that really has none."], "structure": {"cell": {"a": 3.823, "c": 25.344}, "sites": [["Gd", "6c", 0, 0, 0.2244], ["Si", "6c", 0, 0, 0.3523], ["O", "6c", 0, 0, 0.1316]], "relaxed_in": "r²SCAN", "starting_structure": "a guess, made by putting other elements into another crystal's structure, and relaxing or resizing it with learned potentials"}, "values": {"sites": {"Gd": {"isomer_shift_mm_per_s": 0.51, "quadrupole_coupling_mm_per_s": 2.19, "Vzz_1e21_V_per_m2": 4.98, "asymmetry": 0.01, "Vzz_axis": "along c (towards a neighbouring O)"}}}, "ground_state": {"method": "r²SCAN", "program": "dft", "energy_above_hull_meV_per_atom": 0, "magnetic_order": "antiferromagnetic"}, "notes_on_the_results": {"notes": ["No hyperfine field is given, since in our tests at Eu and Gd its contact part was 3 to 8 times the whole measured field.", "The remaining notes are on the crystal's structure and ground state.", "At its size, the gap in r²SCAN is typically 20 to 40% too narrow, by our tests, and can be under half the real one."]}, "run_times": {"this_property": ["r²SCAN single point with electric field gradients (12 atoms, 216 k-points, spin-polarised): 15 s on 16 vCPUs (AMD EPYC)."]}}